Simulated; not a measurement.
{"formula": "NiVSe2", "space_group": "P2_1/c", "property": "relaxed structure and formation energy", "method": {"name": "r²SCAN+rVV10", "program": "dft", "known_error": "On layered crystals in our tests, it missed measured formation enthalpies by 0.08 eV per atom and volumes by 1.9% on average. Its competing phases and elements may have used any of our builds. Put on one zero, their energies agreed within 0.13 meV per atom in nine of ten, but about one magnetic run in fifty ended in another state."}, "notes": ["A learned potential took the relaxation's first steps, and DFT finished it. No distortion of lower symmetry was looked for, except any that an order of spins or orbitals brings, so the crystal may be unstable against one.", "The hull is built from a list of measured and predicted phases of these elements, in the same method. Most of those were relaxed by a learned potential and then loosely by DFT, which in a few left the potential's cell as it was.", "In our tests the cohesive energies of 22 transition metals missed by 0.4 eV per atom on average, and a compound carries its elements' errors in proportion.", "A label such as Se1 counts that element's sites, in the structure's order.", "The formation energy is relative to ferromagnetic fcc Ni, bcc V and trigonal Se.", "Our list of phases has no other structure of this formula, so none was compared.", "r²SCAN+rVV10 can choose the wrong magnetic order, or give one to a crystal that really has none."], "caution": "Some of these results are doubtful; see the notes after them.", "values": {"formation_energy_eV_per_atom": -0.641, "energy_above_hull_meV_per_atom": 97, "cohesive_energy_eV_per_atom": 4.45, "band_gap_eV": 0.05, "gap_is_direct": false, "least_direct_gap_eV": 0.09, "density_g_per_cm3": 6.1, "volume_Å3_per_atom": 18.2, "magnetic_order": "antiferromagnetic", "kind_of_order_is_decided_in_this_method": true, "net_moment_μB_per_formula_unit": 0.0, "dimensions_of_bonding": 2, "is_polar": false, "nearest_neighbours_Å": {"Ni–Se": 2.3, "V–Se": 2.47}, "neighbours": {"Ni": "4 Se at 2.30 to 2.43 Å, 1 Ni at 2.40 Å and 4 V at 2.60 to 2.76 Å [NiSe₄ tetrahedron, angles 91 to 121°]", "V": "5 Se at 2.47 to 2.68 Å, 4 Ni at 2.60 to 2.76 Å and 3 V (1 at 2.98 and 2 at 3.08 Å) [1 more Se at 3.48 Å]", "Se1": "2 Ni at 2.35 and 2.43 Å and 3 V (1 at 2.49, 1 at 2.52 and 1 at 2.68 Å)", "Se2": "2 Ni at 2.30 and 2.33 Å and 2 V at 2.47 and 2.65 Å"}, "lowest_mixture_of_other_formulas": [{"formula": "V3Se4", "space_group": "C2/m", "share_of_atoms": 0.583, "formation_energy_eV_per_atom": -1.055, "structure_is_from": "the Materials Project"}, {"formula": "Ni3Se2", "space_group": "R32", "share_of_atoms": 0.417, "formation_energy_eV_per_atom": -0.295, "structure_is_from": "the Materials Project"}], "energy_above_that_mixture_meV_per_atom": 97}, "structure": {"cell": {"a": 7.479, "b": 5.879, "c": 7.534, "beta": 118.45}, "sites": [["Ni", "4e", 0.1297, 0.1431, 0.0596], ["V", "4e", 0.0295, 0.527, 0.8191], ["Se", "4e", 0.2102, 0.7436, 0.1413], ["Se", "4e", 0.3108, 0.2441, 0.3986]], "relaxed_in": "r²SCAN+rVV10", "before_relaxation": {"source": "a guess, made by putting other elements into a known structure and scaling its cell", "space_group": "P2_1/c", "cell": {"a": 8.045, "b": 6.006, "c": 7.589, "beta": 116.39}, "sites": [["Ni", "4e", 0.1122, 0.1482, 0.0592], ["V", "4e", 0.0243, 0.5254, 0.8186], ["Se", "4e", 0.2019, 0.7414, 0.1418], ["Se", "4e", 0.2926, 0.2421, 0.3986]]}}, "notes_on_the_results": {"notes": ["Through its 4 Se, Ni shares edges with 1 Ni and 4 V, and corners with 2 Ni (Ni–Se–Ni 118°) and 2 V. Through its 5 Se, V shares edges with 4 Ni and 3 V, and corners with 2 Ni and 2 V (V–Se–V 125°).", "The strongest bonds, judged by their lengths, form layers, and the shortest contact between those is Se–Se at 3.61 Å.", "The band gap is indirect, from a point near k = (0, 0.17, 0) to a point near k = (0.27, 0, −0.4). The least direct gap lies at a point near k = (0, 0.18, 0). Here k is in the reciprocal axes of the conventional cell.", "Calculated moments can open a gap as narrow as this crystal's in one that is really a metal, as r²SCAN's do in TaSe₂, though a real gap may also be wider."]}, "run_times": {"relaxation_and_ground_state": ["The learned potential PET-OMat, first guess at the structure, which DFT may not use (16 atoms): 8 s on 4 vCPUs (AMD EPYC).", "r²SCAN+rVV10 single point, 58 runs: from 12 s (16 atoms, 150 k-points, light settings) to 1.7 min (32 atoms, 96 k-points, spin-polarised, light settings) on 16 vCPUs, summing to 42 min.", "r²SCAN+rVV10 relaxation, 9 runs (16 atoms, spin-polarised): from 23 s (300 k-points, 2 steps) to 2.0 min (150 k-points, 8 steps) on 16 vCPUs, summing to 8.0 min.", "r²SCAN+rVV10 single point (16 atoms, 150 k-points, spin-polarised, light settings): 1.8 min on 16 vCPUs (AMD EPYC).", "r²SCAN+rVV10 single point with band energies, 3 runs (16 atoms, 300 k-points, spin-polarised): from 34 s (bands at 11 k-points) to 3.6 min (bands at 220 k-points) on 16 vCPUs, summing to 5.6 min.", "Together these used 15 vCPU-hours."]}}